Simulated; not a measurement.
{"formula": "SrMg2Ga2N4", "space_group": "Cm", "property": "piezoelectric response", "method": {"name": "r²SCAN, from the Berry phases and stresses of strained cells, the Born charges and the vibrations at Γ, at 0 K", "program": "dft", "known_error": "In our tests of r²SCAN on three crystals like wurtzite, d₃₃ was 2 to 20% from the measured one, and a soft crystal's coefficients, or those whose electrons' and atoms' parts largely cancel, can be much further off."}, "notes": ["The coefficients are the independent ones of one domain, in Voigt's notation, with x along a and y in the plane of a and b. e is for a held strain, and d for a free crystal. Both change sign in the inverted crystal.", "The remaining notes are on the crystal's structure and ground state.", "The gap in r²SCAN is typically 20 to 30% too narrow, by our tests."], "values": {"largest_longitudinal_e_C_per_m2": 0.65, "largest_longitudinal_d_pC_per_N": 5.2, "largest_shear_d_pC_per_N": 10.8, "size_of_hydrostatic_d_pC_per_N": 1.3, "largest_longitudinal_g_mV_m_per_N": 36.7, "largest_thickness_coupling_k2_percent": 1.5, "largest_shear_thickness_coupling_k2_percent": 4.1, "largest_clamped_film_e31f_C_per_m2": 0.65, "largest_harvesting_figure_GPa": 2.9, "e_C_per_m2": {"e11": -0.56, "e12": 0.04, "e13": 0.05, "e15": -0.13, "e24": -0.01, "e26": -0.17, "e31": -0.24, "e32": -0.3, "e33": 0.62, "e35": -0.22}, "d_pC_per_N": {"d11": -4.0, "d12": 0.7, "d13": 2.0, "d15": -1.7, "d24": -0.2, "d26": -2.4, "d31": -3.2, "d32": -1.7, "d33": 5.2, "d35": -2.6}, "elastic_constants_GPa": {"C11": 209, "C12": 68.5, "C13": 103, "C22": 265, "C23": 70.8, "C33": 209, "C44": 68.5, "C55": 95.4, "C66": 71.2, "C15": -6.4, "C25": -0.1, "C35": 1.9, "C46": -2.0}}, "structure": {"cell": {"a": 11.745, "b": 3.339, "c": 8.31, "beta": 134.86}, "sites": [["Sr", "2a", 0, 0, 0], ["Mg", "2a", 0.1823, 0, 0.5488], ["Mg", "2a", 0.6424, 0, 0.8178], ["Ga", "2a", 0.3727, 0, 0.1779], ["Ga", "2a", 0.8181, 0, 0.4563], ["N", "2a", 0.2605, 0, 0.8577], ["N", "2a", 0.4048, 0, 0.6373], ["N", "2a", 0.5976, 0, 0.3474], ["N", "2a", 0.785, 0, 0.1925]], "relaxed_in": "r²SCAN", "starting_structure": "a calculated one from the Materials Project"}, "ground_state": {"method": "r²SCAN", "program": "dft", "energy_above_hull_meV_per_atom": 0, "magnetic_order": "none"}, "notes_on_the_results": {"notes": ["The longitudinal e is largest in size along (x, y, z) = (−0.13, 0.00, 0.99), at +0.65 C/m². Of that, +0.17 comes from the electrons with the atoms held, and +0.48 from the atoms' shifts, which follow the vibration at 119 cm⁻¹ (60% Sr, 19% Ga and 14% N, by kinetic energy).", "A plate's most nearly longitudinal thickness vibration has a coupling k² of up to 1.5%, with the plate's normal along (x, y, z) = (−0.11, 0.00, 0.99). Along it, the static permittivity with the cell held is 15.3, and the stiffness against stretching is 210 GPa. A shear thickness vibration's k² is up to 4.1%, with the normal along (x, y, z) = (0.58, 0.00, 0.82). Its motion is along (x, y, z) = (0.79, 0.00, −0.62), with an e of 0.58 C/m² in size and a stiffness at zero field of 54.3 GPa. The static permittivity along that normal is 16.3.", "In a film that its substrate holds in the plane, the transverse coefficient e₃₁,f, which is the charge on its faces for a stretch in the plane, is up to 0.65 C/m² in size, with the film's normal along (x, y, z) = (0.89, 0.00, 0.45). With that normal, e₃₁,f is +0.65 C/m² for a stretch along (x, y, z) = (−0.45, 0.00, 0.89), against +0.11 for one across that. Of the +0.65, −0.13 comes from the electrons with the atoms held, and +0.78 from the atoms' shifts, to which the vibration at 119 cm⁻¹ (60% Sr, 19% Ga and 14% N, by kinetic energy) gives +0.87. The harvesting figure e₃₁,f²/ε is up to 2.9 GPa, with the normal along (x, y, z) = (0.89, 0.00, 0.45), where the film's relative permittivity is 16.6.", "In size, the largest longitudinal d is 5.2 pC/N, along (x, y, z) = (−0.02, 0.00, 1.00). The largest voltage coefficient g of a plate with electrodes on its faces, which is d over the free crystal's permittivity, both along its normal, is 36.7 mV m/N, along (x, y, z) = (−0.05, 0.00, 1.00). The largest shear coefficient of any cut is 10.8 pC/N in size, with the field along (x, y, z) = (0.59, 0.00, 0.80), and the shear in a plane that contains the field. The hydrostatic coefficient, which is the polarisation that an equal pressure on all sides gives, is 1.3 pC/N in size."]}, "run_times": {"this_property": ["r²SCAN DFPT Γ-point phonons, permittivity and Born charges with their ground state (9 atoms, 144 k-points, further k-points of its own for the field's response): 28 s on 16 vCPUs (AMD EPYC).", "r²SCAN single point with Berry-phase polarisation, 5 runs (9 atoms, 8×8×8 k-mesh): 30 to 33 s each on 4 vCPUs (AMD EPYC), summing to 2.6 min.", "r²SCAN single point with Berry-phase polarisation, 4 runs (9 atoms, 8×8×8 k-mesh): 14 to 16 s each on 16 vCPUs (AMD EPYC), summing to 62 s.", "Together these used 34 vCPU-minutes."]}}